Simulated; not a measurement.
{"series": "The cleavage of hcp Sc", "what_changes": "the plane", "about": "These values are gathered from the members' own records, and the series may have further members that aren't given here. A pair of members is compared in the methods that have both. The methods disagree on it if two put it in opposite orders, each by more than any stated margin, and it's otherwise too close to tell if one is within that margin. Signs are counted likewise. A percentage is null where the mean size is within the margin. Agreement between methods doesn't show that they're right.", "quantities": [{"quantity": "the lowest relaxed work of separation, in J/m²", "methods_and_checks": ["The work of separation is the energy to part the crystal at a cut, per unit area, and so is the sum of the two new faces' energies. The rigid one moves the two sides apart with no atom relaxed, and the traction is its slope with the opening. r²SCAN relaxed a member in VASP 6.6.1 (a patched build), and any other functional is a single point on its structures, strained to its own lattice but for HSE06 and r²SCAN+rVV10. The main method missed its check against published measurements, most of them taken from abstracts or at second hand: Griffith's toughness was off by 64% (1.3 MPa√m) at the median of 12 measured planes of metallic crystals, and too low in 9, as plastic flow adds to the real one, and the order was right in 60% of the pairs whose measurements differ by over 30%. The plane of lowest toughness was one that is seen to cleave most readily in 36 of 47 crystals."], "members": [{"member": "(0 0 0 1)", "note": "r²SCAN gives the unstrained Sc moments of up to 0.26 μB, which lower it by 31 meV an atom. It isn't a ferromagnet, so that was taken as the functional's error, and its own atoms were given no moments.", "r2SCAN": 2.77, "PBEsol": 2.8, "RPBE": 2.35, "r2SCAN+rVV10": 3.02}, {"member": "(1 0 -1 0)", "note": "r²SCAN gives the unstrained Sc moments of up to 0.26 μB, which lower it by 31 meV an atom. It isn't a ferromagnet, so that was taken as the functional's error, and its own atoms were given no moments.", "r2SCAN": 2.58, "PBEsol": 2.64, "RPBE": 2.22, "r2SCAN+rVV10": 2.82}, {"member": "(1 0 -1 1)", "note": "r²SCAN gives the unstrained Sc moments of up to 0.26 μB, which lower it by 31 meV an atom. It isn't a ferromagnet, so that was taken as the functional's error, and its own atoms were given no moments.", "r2SCAN": 2.61, "PBEsol": 2.7, "RPBE": 2.24, "r2SCAN+rVV10": 2.86}, {"member": "(0 1 -1 2)", "note": "r²SCAN gives the unstrained Sc moments of up to 0.26 μB, which lower it by 31 meV an atom. It isn't a ferromagnet, so that was taken as the functional's error, and its own atoms were given no moments.", "r2SCAN": 2.63, "PBEsol": 2.73, "RPBE": 2.28, "r2SCAN+rVV10": 2.87}, {"member": "(1 1 -2 0)", "note": "r²SCAN gives the unstrained Sc moments of up to 0.26 μB, which lower it by 31 meV an atom. It isn't a ferromagnet, so that was taken as the functional's error, and its own atoms were given no moments.", "r2SCAN": 2.7, "PBEsol": 2.76, "RPBE": 2.33, "r2SCAN+rVV10": 2.95}], "agreement": {"margin": 0.03, "all methods": {"on_each_member's_sign": {"agree": 5, "disagree": 0}, "on_each_pair's_order": {"agree": 6, "disagree": 0, "too_close_to_tell": 4}}, "PBEsol against r2SCAN": {"on_each_member's_sign": {"agree": 5, "disagree": 0}, "on_each_pair's_order": {"agree": 7, "disagree": 0, "too_close_to_tell": 3}, "mean_difference": 0.068, "mean_absolute_difference_as_percent_of_the_mean_size": 2.6, "mean_absolute_difference_in_changes_between_members_as_percent_of_their_mean_size": 36.2}, "RPBE against r2SCAN": {"on_each_member's_sign": {"agree": 5, "disagree": 0}, "on_each_pair's_order": {"agree": 7, "disagree": 0, "too_close_to_tell": 3}, "mean_difference": -0.374, "mean_absolute_difference_as_percent_of_the_mean_size": 14.1, "mean_absolute_difference_in_changes_between_members_as_percent_of_their_mean_size": 31.9}, "r2SCAN+rVV10 against r2SCAN": {"on_each_member's_sign": {"agree": 5, "disagree": 0}, "on_each_pair's_order": {"agree": 8, "disagree": 0, "too_close_to_tell": 2}, "mean_difference": 0.246, "mean_absolute_difference_as_percent_of_the_mean_size": 9.3, "mean_absolute_difference_in_changes_between_members_as_percent_of_their_mean_size": 6.4}}}, {"quantity": "the rigid work of separation, in J/m²", "methods_and_checks": ["The work of separation is the energy to part the crystal at a cut, per unit area, and so is the sum of the two new faces' energies. The rigid one moves the two sides apart with no atom relaxed, and the traction is its slope with the opening. r²SCAN relaxed a member in VASP 6.6.1 (a patched build), and any other functional is a single point on its structures, strained to its own lattice but for HSE06 and r²SCAN+rVV10. The main method missed its check against published measurements, most of them taken from abstracts or at second hand: Griffith's toughness was off by 64% (1.3 MPa√m) at the median of 12 measured planes of metallic crystals, and too low in 9, as plastic flow adds to the real one, and the order was right in 60% of the pairs whose measurements differ by over 30%. The plane of lowest toughness was one that is seen to cleave most readily in 36 of 47 crystals."], "members": [{"member": "(0 0 0 1)", "note": "r²SCAN gives the unstrained Sc moments of up to 0.26 μB, which lower it by 31 meV an atom. It isn't a ferromagnet, so that was taken as the functional's error, and its own atoms were given no moments.", "r2SCAN": 2.79, "PBEsol": 2.82, "RPBE": 2.37, "r2SCAN+rVV10": 3.03}, {"member": "(1 0 -1 0)", "note": "r²SCAN gives the unstrained Sc moments of up to 0.26 μB, which lower it by 31 meV an atom. It isn't a ferromagnet, so that was taken as the functional's error, and its own atoms were given no moments.", "r2SCAN": 2.68, "PBEsol": 2.74, "RPBE": 2.31, "r2SCAN+rVV10": 2.93}, {"member": "(1 0 -1 1)", "note": "r²SCAN gives the unstrained Sc moments of up to 0.26 μB, which lower it by 31 meV an atom. It isn't a ferromagnet, so that was taken as the functional's error, and its own atoms were given no moments.", "r2SCAN": 2.7, "PBEsol": 2.78, "RPBE": 2.32, "r2SCAN+rVV10": 2.95}, {"member": "(0 1 -1 2)", "note": "r²SCAN gives the unstrained Sc moments of up to 0.26 μB, which lower it by 31 meV an atom. It isn't a ferromagnet, so that was taken as the functional's error, and its own atoms were given no moments.", "r2SCAN": 2.78, "PBEsol": 2.86, "RPBE": 2.4, "r2SCAN+rVV10": 3.03}, {"member": "(1 1 -2 0)", "note": "r²SCAN gives the unstrained Sc moments of up to 0.26 μB, which lower it by 31 meV an atom. It isn't a ferromagnet, so that was taken as the functional's error, and its own atoms were given no moments.", "r2SCAN": 2.79, "PBEsol": 2.85, "RPBE": 2.41, "r2SCAN+rVV10": 3.04}], "agreement": {"margin": 0.03, "all methods": {"on_each_member's_sign": {"agree": 5, "disagree": 0}, "on_each_pair's_order": {"agree": 6, "disagree": 0, "too_close_to_tell": 4}}, "PBEsol against r2SCAN": {"on_each_member's_sign": {"agree": 5, "disagree": 0}, "on_each_pair's_order": {"agree": 6, "disagree": 0, "too_close_to_tell": 4}, "mean_difference": 0.062, "mean_absolute_difference_as_percent_of_the_mean_size": 2.3, "mean_absolute_difference_in_changes_between_members_as_percent_of_their_mean_size": 38.7}, "RPBE against r2SCAN": {"on_each_member's_sign": {"agree": 5, "disagree": 0}, "on_each_pair's_order": {"agree": 6, "disagree": 0, "too_close_to_tell": 4}, "mean_difference": -0.386, "mean_absolute_difference_as_percent_of_the_mean_size": 14.0, "mean_absolute_difference_in_changes_between_members_as_percent_of_their_mean_size": 32.3}, "r2SCAN+rVV10 against r2SCAN": {"on_each_member's_sign": {"agree": 5, "disagree": 0}, "on_each_pair's_order": {"agree": 6, "disagree": 0, "too_close_to_tell": 4}, "mean_difference": 0.248, "mean_absolute_difference_as_percent_of_the_mean_size": 9.0, "mean_absolute_difference_in_changes_between_members_as_percent_of_their_mean_size": 6.5}}}, {"quantity": "the peak of the rigid traction, in GPa", "methods_and_checks": ["The work of separation is the energy to part the crystal at a cut, per unit area, and so is the sum of the two new faces' energies. The rigid one moves the two sides apart with no atom relaxed, and the traction is its slope with the opening. r²SCAN relaxed a member in VASP 6.6.1 (a patched build), and any other functional is a single point on its structures, strained to its own lattice but for HSE06 and r²SCAN+rVV10. The main method missed its check against published measurements, most of them taken from abstracts or at second hand: Griffith's toughness was off by 64% (1.3 MPa√m) at the median of 12 measured planes of metallic crystals, and too low in 9, as plastic flow adds to the real one, and the order was right in 60% of the pairs whose measurements differ by over 30%. The plane of lowest toughness was one that is seen to cleave most readily in 36 of 47 crystals."], "members": [{"member": "(0 0 0 1)", "note": "r²SCAN gives the unstrained Sc moments of up to 0.26 μB, which lower it by 31 meV an atom. It isn't a ferromagnet, so that was taken as the functional's error, and its own atoms were given no moments.", "r2SCAN": 11.5, "PBEsol": 10.9, "RPBE": 9.59, "r2SCAN+rVV10": 12.0}, {"member": "(1 0 -1 0)", "note": "r²SCAN gives the unstrained Sc moments of up to 0.26 μB, which lower it by 31 meV an atom. It isn't a ferromagnet, so that was taken as the functional's error, and its own atoms were given no moments.", "r2SCAN": 12.1, "PBEsol": 12.1, "RPBE": 10.4, "r2SCAN+rVV10": 12.6}, {"member": "(1 0 -1 1)", "note": "r²SCAN gives the unstrained Sc moments of up to 0.26 μB, which lower it by 31 meV an atom. It isn't a ferromagnet, so that was taken as the functional's error, and its own atoms were given no moments.", "r2SCAN": 11.6, "PBEsol": 11.6, "RPBE": 9.99, "r2SCAN+rVV10": 12.1}, {"member": "(0 1 -1 2)", "note": "r²SCAN gives the unstrained Sc moments of up to 0.26 μB, which lower it by 31 meV an atom. It isn't a ferromagnet, so that was taken as the functional's error, and its own atoms were given no moments.", "r2SCAN": 11.5, "PBEsol": 11.6, "RPBE": 9.96, "r2SCAN+rVV10": 12.0}, {"member": "(1 1 -2 0)", "note": "r²SCAN gives the unstrained Sc moments of up to 0.26 μB, which lower it by 31 meV an atom. It isn't a ferromagnet, so that was taken as the functional's error, and its own atoms were given no moments.", "r2SCAN": 12.2, "PBEsol": 12.4, "RPBE": 10.6, "r2SCAN+rVV10": 12.6}], "agreement": {"margin": 0.3, "all methods": {"on_each_member's_sign": {"agree": 5, "disagree": 0}, "on_each_pair's_order": {"agree": 6, "disagree": 0, "too_close_to_tell": 4}}, "PBEsol against r2SCAN": {"on_each_member's_sign": {"agree": 5, "disagree": 0}, "on_each_pair's_order": {"agree": 6, "disagree": 0, "too_close_to_tell": 4}, "mean_difference": -0.06, "mean_absolute_difference_as_percent_of_the_mean_size": 1.5, "mean_absolute_difference_in_changes_between_members_as_percent_of_their_mean_size": 85.0}, "RPBE against r2SCAN": {"on_each_member's_sign": {"agree": 5, "disagree": 0}, "on_each_pair's_order": {"agree": 6, "disagree": 0, "too_close_to_tell": 4}, "mean_difference": -1.67, "mean_absolute_difference_as_percent_of_the_mean_size": 14.2, "mean_absolute_difference_in_changes_between_members_as_percent_of_their_mean_size": 42.0}, "r2SCAN+rVV10 against r2SCAN": {"on_each_member's_sign": {"agree": 5, "disagree": 0}, "on_each_pair's_order": {"agree": 6, "disagree": 0, "too_close_to_tell": 4}, "mean_difference": 0.48, "mean_absolute_difference_as_percent_of_the_mean_size": 4.1, "mean_absolute_difference_in_changes_between_members_as_percent_of_their_mean_size": 10.0}}}, {"quantity": "Griffith's toughness at its least, in MPa√m", "methods_and_checks": ["The work of separation is the energy to part the crystal at a cut, per unit area, and so is the sum of the two new faces' energies. The rigid one moves the two sides apart with no atom relaxed, and the traction is its slope with the opening. r²SCAN relaxed a member in VASP 6.6.1 (a patched build), and any other functional is a single point on its structures, strained to its own lattice but for HSE06 and r²SCAN+rVV10. The main method missed its check against published measurements, most of them taken from abstracts or at second hand: Griffith's toughness was off by 64% (1.3 MPa√m) at the median of 12 measured planes of metallic crystals, and too low in 9, as plastic flow adds to the real one, and the order was right in 60% of the pairs whose measurements differ by over 30%. The plane of lowest toughness was one that is seen to cleave most readily in 36 of 47 crystals."], "members": [{"member": "(0 0 0 1)", "note": "r²SCAN gives the unstrained Sc moments of up to 0.26 μB, which lower it by 31 meV an atom. It isn't a ferromagnet, so that was taken as the functional's error, and its own atoms were given no moments.", "r2SCAN": 0.466}, {"member": "(1 0 -1 0)", "note": "r²SCAN gives the unstrained Sc moments of up to 0.26 μB, which lower it by 31 meV an atom. It isn't a ferromagnet, so that was taken as the functional's error, and its own atoms were given no moments.", "r2SCAN": 0.447}, {"member": "(1 0 -1 1)", "note": "r²SCAN gives the unstrained Sc moments of up to 0.26 μB, which lower it by 31 meV an atom. It isn't a ferromagnet, so that was taken as the functional's error, and its own atoms were given no moments.", "r2SCAN": 0.442}, {"member": "(0 1 -1 2)", "note": "r²SCAN gives the unstrained Sc moments of up to 0.26 μB, which lower it by 31 meV an atom. It isn't a ferromagnet, so that was taken as the functional's error, and its own atoms were given no moments.", "r2SCAN": 0.439}, {"member": "(1 1 -2 0)", "note": "r²SCAN gives the unstrained Sc moments of up to 0.26 μB, which lower it by 31 meV an atom. It isn't a ferromagnet, so that was taken as the functional's error, and its own atoms were given no moments.", "r2SCAN": 0.458}]}]}